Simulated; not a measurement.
{"material": "amorphous SiO₂/largely crystalline HfO₂ with an oxide layer of 75% Nb and 25% Y", "family": "dipole layers between amorphous silica and largely crystalline hafnia", "design": {"dopant": "Y", "codopant": "Nb", "share": 75}, "added_cations_1e14_per_cm2": {"Nb": 5.44, "Y": 1.81}, "method": "Learned potentials made this structure. NEP89 quenched the two films, and PET-MAD relaxed them, and then, with every mass set to 25 u, melted the middle of the stack at 5000 K, held it at 3200 K for 4.5 ps, cooled it to 1400 K in 9 ps and then to 100 K, and relaxed it. r²SCAN at 500 eV (PAW, Γ point, dipole correction) then relaxed it for up to 12 steps, towards 0.12 eV/Å. Atoms tagged 0 stayed where the potentials put them, and those tagged 2 moved as one body. The undoped stacks' and crystalline oxides' values were calculated beforehand in the DFT code, with the same PAW files. A threshold shift is the vacuum step of a blank, which is the same stack with a layer of HfO₂, less this stack's.", "check_against_measurements": "This method missed its check: for six elements, differences between mean shifts were 0.32 V off, where 0.25 was allowed and predicting no change gives 0.44. That supports a large change's direction, and not its size. The other quantities are unchecked. No measured shift was compared for Nb. Measured with Y alone, in other stacks: −0.14 V for 0.1 nm of its oxide, and −0.22 V for 0.7 nm (Zheng et al., IEEE Transactions on Electron Devices, 2022).", "limits": "There is no silicon channel, gate metal or fixed charge, and the layer was put at the interface by hand. The potentials have no explicit long-range electrostatics. PET-MAD's energies favour large dipoles more than r²SCAN's do, so it probably exaggerates differences between layers. The slab's free faces can set its gap. The melt's height is fixed by an assumed volume for each oxide, which the added thickness mostly repeats.", "note": "This is one small glass. Its step scatters from glass to glass by 0.6 to 1.2 V, depending on the layer, so only the mean of many is a prediction. A state's shares are as the DFT code divides it among the atoms, and another division would give other shares.", "zero_of_the_shifts": "The blank only adds HfO₂ to HfO₂, which should shift nothing, yet its vacuum step lies 0.26 ± 0.05 V from that of the stack with no layer, for an unknown cause. So the zero of these shifts is unsure by about that much, and those from the blank were mostly more negative than the measured ones. This layer's mean shift is negative from the blank and positive from the stack with no layer, so the calculation doesn't show which way it moves a threshold.", "threshold_shift_of_all_cells_V": {"mean": -0.268, "standard_error": 0.062, "cells": 126, "mean_from_the_stack_with_no_layer": 0.007}, "r2SCAN": {"vacuum_step_hafnia_less_silica_eV": -0.637, "slab_gap_eV": 3.499, "highest_filled_state_shares": {"O": 0.95, "Si": 0.0, "Hf": 0.04, "Nb": 0.0, "Y": 0.0}, "lowest_empty_state_shares": {"O": 0.31, "Si": 0.0, "Hf": 0.05, "Nb": 0.63, "Y": 0.01}, "threshold_shift_V": -0.329, "largest_force_left_eV_per_angstrom": 0.076, "dopants": {"Nb": {"effective_coordination_number": 4.28, "oxygen_bond_angstrom": 1.901, "share_of_its_oxygens_on_Si": 0.32, "share_of_its_oxygens_on_Hf": 0.64}, "Y": {"effective_coordination_number": 5.15, "oxygen_bond_angstrom": 2.22, "share_of_its_oxygens_on_Si": 0.45, "share_of_its_oxygens_on_Hf": 0.27}}, "Si_O_Si_bridges": 41, "oxygens_on_one_Si": 14, "O_O_bonds": 0}, "HSE06_on_that_structure": {"vacuum_step_hafnia_less_silica_eV": -0.737, "slab_gap_eV": 4.634}, "structure_from_the_learned_potentials": {"cell_angstrom": [10.5, 10.5, 30.0], "elements": "O Si Si Si O O O Si O O O O O O O Si O O Si Si O O Si O O Si O O Si O Si O Si O Si O O O Si O O O O O Si Si O O O Si O O O O Si O O Si O O O O O Si O Si O Si Si Si O O O O Hf O O O Hf Hf O Hf O Hf Hf O O Hf O O O O Hf O O O O Hf Hf O O O Hf O O Hf O O O O Hf O Hf Hf O O Hf Hf Hf O O O O O O O O O Hf O O Hf Hf Hf Hf O O O O Hf O O O O O Nb O O O O O O O O Nb O Nb Nb Nb Nb O O Y O Y O O O O O", "tags": "00010101100101010011101101110001011110000001000010010101011110101100010112121211111222221212111212222222112122211212121121221211112122121122211111111111111111111111111111", "positions_angstrom": [[7.743, 0.365, 5.707], [9.655, 6.299, 8.326], [7.18, 1.645, 6.582], [0.405, 2.599, 12.474], [1.966, 5.513, 5.909], [2.499, 3.283, 9.874], [10.245, 7.582, 7.541], [1.926, 9.601, 10.463], [2.076, 0.725, 10.843], [6.762, 8.245, 5.512], [7.498, 1.3, 8.16], [5.45, 9.349, 12.347], [8.402, 5.485, 7.675], [7.525, 0.62, 12.472], [0.429, 5.288, 8.247], [8.854, 0.579, 13.359], [3.124, 0.401, 6.933], [3.268, 7.054, 7.671], [0.375, 9.486, 16.778], [7.6, 7.007, 12.565], [1.969, 2.674, 12.748], [9.973, 4.476, 5.955], [5.022, 6.085, 11.368], [2.969, 8.954, 11.476], [5.882, 6.712, 7.5], [9.992, 7.669, 11.07], [1.568, 5.509, 14.258], [7.056, 10.021, 10.263], [1.796, 0.036, 7.803], [5.55, 1.588, 6.383], [4.544, 6.226, 8.258], [0.436, 8.945, 10.704], [3.195, 3.532, 8.35], [9.422, 6.807, 9.818], [3.018, 8.319, 15.584], [8.52, 1.493, 14.664], [10.101, 3.794, 13.2], [1.057, 1.199, 8.698], [6.973, 10.341, 8.709], [4.412, 6.795, 5.373], [4.245, 4.676, 7.876], [9.366, 8.758, 5.521], [4.045, 2.17, 8.458], [7.453, 0.989, 17.625], [7.913, 9.271, 6.102], [8.308, 4.665, 6.278], [7.144, 5.593, 5.474], [2.264, 9.379, 8.849], [5.238, 1.241, 11.346], [2.872, 6.86, 6.094], [5.365, 10.351, 8.351], [4.552, 6.426, 9.84], [7.734, 9.245, 7.75], [4.835, 4.548, 11.683], [6.051, 6.814, 5.888], [0.174, 2.669, 10.82], [7.751, 3.126, 6.252], [6.27, 0.07, 11.607], [6.536, 6.646, 11.431], [3.464, 8.868, 14.122], [0.296, 6.643, 12.047], [1.903, 3.441, 7.338], [8.648, 8.046, 11.883], [0.908, 4.65, 6.815], [9.592, 6.631, 14.982], [4.045, 8.57, 12.623], [0.64, 10.018, 6.832], [0.274, 8.526, 6.341], [4.538, 0.976, 7.501], [1.389, 1.998, 10.038], [1.712, 7.989, 5.703], [9.059, 9.59, 13.938], [8.86, 8.199, 19.774], [2.235, 5.846, 22.806], [9.27, 4.454, 17.936], [10.208, 2.351, 22.599], [2.147, 3.071, 15.655], [2.236, 9.347, 22.809], [4.544, 2.183, 20.594], [5.533, 5.761, 20.48], [0.657, 9.458, 18.376], [5.076, 9.492, 20.471], [5.526, 6.465, 18.443], [3.701, 9.345, 24.206], [6.366, 0.602, 23.104], [7.481, 2.354, 22.807], [4.953, 5.852, 22.622], [6.366, 7.6, 23.104], [10.223, 1.152, 12.782], [4.996, 0.599, 24.579], [7.07, 7.658, 13.99], [7.812, 4.102, 24.623], [10.431, 9.504, 20.216], [0.875, 4.087, 21.035], [10.448, 5.519, 19.237], [7.478, 9.352, 22.809], [4.215, 6.976, 12.463], [3.701, 2.345, 24.206], [8.958, 2.35, 24.187], [10.25, 7.601, 24.554], [7.81, 0.603, 24.622], [10.206, 5.85, 22.599], [3.7, 5.846, 24.204], [4.953, 9.351, 22.623], [0.628, 7.68, 20.957], [7.346, 7.556, 18.507], [2.553, 7.595, 24.622], [8.911, 3.28, 19.772], [2.553, 4.096, 24.622], [4.996, 7.597, 24.579], [1.121, 0.596, 23.087], [8.19, 5.633, 13.198], [2.038, 4.717, 19.409], [1.121, 4.095, 23.084], [7.647, 5.966, 19.88], [2.553, 0.595, 24.627], [9.523, 6.414, 20.648], [8.958, 5.849, 24.186], [7.631, 5.985, 15.4], [8.367, 6.13, 17.359], [10.252, 4.097, 24.555], [3.734, 0.424, 20.522], [10.249, 0.6, 24.555], [4.996, 4.099, 24.58], [3.586, 8.52, 19.445], [4.954, 2.352, 22.623], [1.002, 0.576, 20.98], [6.516, 10.261, 15.428], [0.046, 2.291, 20.454], [3.26, 3.536, 20.358], [2.236, 2.344, 22.808], [2.151, 5.09, 16.126], [1.12, 7.597, 23.084], [8.957, 9.35, 24.187], [7.488, 1.833, 19.436], [7.48, 5.851, 22.807], [3.574, 4.261, 17.578], [6.023, 7.664, 21.008], [7.811, 7.6, 24.621], [6.366, 4.101, 23.105], [10.206, 9.35, 22.599], [0.423, 4.698, 16.853], [1.185, 2.783, 18.767], [6.073, 3.899, 20.957], [9.139, 0.706, 19.982], [3.73, 7.244, 18.174], [9.589, 2.454, 17.186], [2.094, 6.354, 17.988], [9.275, 9.162, 16.598], [6.139, 9.29, 18.732], [7.202, 3.615, 17.965], [3.399, 6.765, 15.895], [3.607, 5.99, 19.903], [1.427, 8.571, 15.903], [5.414, 3.779, 17.159], [5.389, 2.107, 18.76], [8.019, 2.278, 16.234], [10.356, 5.646, 13.604], [7.815, 9.054, 15.301], [1.575, 1.955, 16.981], [6.346, 0.741, 20.893], [3.124, 1.138, 17.329], [3.847, 2.731, 11.793], [5.821, 5.105, 15.964], [5.22, 0.296, 17.204], [6.957, 7.754, 16.444], [5.733, 2.364, 16.026], [3.896, 8.926, 16.839], [0.633, 0.5, 16.214], [8.279, 4.085, 15.679]]}, "structure_after_r2SCAN": {"cell_angstrom": [10.5, 10.5, 30.0], "elements": "O Si Si Si O O O Si O O O O O O O Si O O Si Si O O Si O O Si O O Si O Si O Si O Si O O O Si O O O O O Si Si O O O Si O O O O Si O O Si O O O O O Si O Si O Si Si Si O O O O Hf O O O Hf Hf O Hf O Hf Hf O O Hf O O O O Hf O O O O Hf Hf O O O Hf O O Hf O O O O Hf O Hf Hf O O Hf Hf Hf O O O O O O O O O Hf O O Hf Hf Hf Hf O O O O Hf O O O O O Nb O O O O O O O O Nb O Nb Nb Nb Nb O O Y O Y O O O O O", "tags": "00010101100101010011101101110001011110000001000010010101011110101100010112121211111222221212111212222222112122211212121121221211112122121122211111111111111111111111111111", "positions_angstrom": [[7.743, 0.365, 5.707], [9.655, 6.299, 8.326], [7.18, 1.645, 6.582], [0.526, 2.571, 12.513], [1.966, 5.513, 5.909], [2.5, 3.285, 9.86], [10.245, 7.582, 7.541], [2.004, 9.58, 10.485], [2.135, 0.714, 10.814], [6.762, 8.245, 5.512], [7.498, 1.3, 8.16], [5.601, 9.293, 12.358], [8.402, 5.485, 7.675], [7.679, 0.553, 12.515], [0.429, 5.288, 8.247], [9.001, 0.535, 13.421], [3.124, 0.401, 6.933], [3.268, 7.054, 7.671], [0.712, 9.5, 16.88], [7.734, 6.93, 12.687], [2.096, 2.624, 12.731], [9.973, 4.476, 5.955], [5.115, 6.065, 11.365], [3.099, 8.996, 11.492], [5.882, 6.712, 7.5], [10.094, 7.597, 11.116], [1.76, 5.504, 14.366], [7.129, 10.019, 10.255], [1.796, 0.036, 7.803], [5.55, 1.588, 6.383], [4.544, 6.226, 8.258], [0.54, 8.884, 10.767], [3.195, 3.532, 8.35], [9.493, 6.793, 9.834], [3.322, 8.306, 15.66], [8.719, 1.434, 14.749], [10.285, 3.769, 13.29], [1.057, 1.199, 8.698], [6.973, 10.341, 8.709], [4.412, 6.795, 5.373], [4.245, 4.676, 7.876], [9.366, 8.758, 5.521], [4.045, 2.17, 8.458], [7.809, 0.962, 17.753], [7.913, 9.271, 6.102], [8.308, 4.665, 6.278], [7.144, 5.593, 5.474], [2.264, 9.379, 8.849], [5.381, 1.21, 11.411], [2.872, 6.86, 6.094], [5.365, 10.351, 8.351], [4.671, 6.457, 9.833], [7.734, 9.245, 7.75], [4.874, 4.52, 11.598], [6.051, 6.814, 5.888], [0.224, 2.649, 10.868], [7.751, 3.126, 6.252], [6.411, 0.034, 11.648], [6.643, 6.547, 11.575], [3.66, 8.832, 14.156], [0.429, 6.563, 12.061], [1.903, 3.441, 7.338], [8.76, 7.956, 11.947], [0.908, 4.65, 6.815], [9.817, 6.645, 15.043], [4.174, 8.553, 12.63], [0.64, 10.018, 6.832], [0.274, 8.526, 6.341], [4.538, 0.976, 7.501], [1.413, 1.985, 10.045], [1.712, 7.989, 5.703], [9.249, 9.536, 13.953], [9.228, 8.177, 19.895], [2.619, 5.835, 22.953], [9.63, 4.429, 18.096], [10.592, 2.339, 22.746], [2.538, 3.079, 15.744], [2.62, 9.335, 22.956], [4.926, 2.196, 20.751], [5.86, 5.745, 20.623], [0.978, 9.457, 18.481], [5.436, 9.48, 20.612], [5.872, 6.436, 18.581], [4.086, 9.334, 24.353], [6.75, 0.591, 23.251], [7.865, 2.342, 22.954], [5.338, 5.84, 22.769], [6.75, 7.589, 23.252], [10.353, 1.122, 12.816], [5.381, 0.588, 24.726], [7.266, 7.603, 14.122], [8.196, 4.091, 24.77], [10.797, 9.488, 20.338], [1.282, 4.058, 21.176], [10.798, 5.496, 19.397], [7.863, 9.34, 22.956], [4.285, 6.958, 12.438], [4.086, 2.333, 24.353], [9.342, 2.339, 24.334], [10.635, 7.589, 24.701], [8.194, 0.592, 24.769], [10.591, 5.838, 22.746], [4.085, 5.834, 24.351], [5.337, 9.339, 22.77], [0.988, 7.666, 21.098], [7.702, 7.519, 18.649], [2.938, 7.583, 24.769], [9.29, 3.24, 19.897], [2.938, 4.084, 24.769], [5.381, 7.585, 24.726], [1.506, 0.584, 23.234], [8.373, 5.573, 13.313], [2.413, 4.721, 19.534], [1.506, 4.084, 23.231], [8.003, 5.947, 20.028], [2.937, 0.584, 24.774], [9.88, 6.407, 20.804], [9.342, 5.838, 24.334], [7.896, 5.941, 15.541], [8.704, 6.08, 17.489], [10.636, 4.086, 24.702], [4.125, 0.433, 20.676], [10.633, 0.589, 24.702], [5.381, 4.088, 24.727], [3.949, 8.558, 19.518], [5.338, 2.341, 22.77], [1.372, 0.554, 21.117], [6.799, 10.197, 15.563], [0.431, 2.273, 20.6], [3.694, 3.598, 20.49], [2.62, 2.333, 22.955], [2.469, 5.085, 16.206], [1.505, 7.585, 23.231], [9.342, 9.338, 24.334], [7.872, 1.796, 19.559], [7.865, 5.839, 22.954], [3.888, 4.239, 17.724], [6.368, 7.641, 21.146], [8.196, 7.589, 24.768], [6.75, 4.09, 23.252], [10.591, 9.339, 22.746], [0.784, 4.658, 16.999], [1.55, 2.772, 18.904], [6.456, 3.892, 21.103], [9.511, 0.679, 20.13], [4.082, 7.251, 18.277], [9.95, 2.428, 17.279], [2.448, 6.36, 18.088], [9.62, 9.189, 16.645], [6.494, 9.265, 18.865], [7.58, 3.568, 18.066], [3.719, 6.752, 15.961], [3.937, 6.045, 20.027], [1.739, 8.548, 16.018], [5.729, 3.714, 17.336], [5.75, 2.122, 18.9], [8.361, 2.268, 16.356], [10.559, 5.626, 13.679], [8.113, 9.012, 15.406], [1.939, 1.988, 17.096], [6.724, 0.728, 21.02], [3.477, 1.169, 17.476], [3.944, 2.682, 11.734], [6.12, 5.048, 16.141], [5.559, 0.265, 17.349], [7.299, 7.721, 16.585], [6.071, 2.316, 16.193], [4.229, 8.924, 16.885], [1.026, 0.51, 16.336], [8.607, 4.057, 15.765]]}, "run_times": ["melt and quench of 2 cells with the learned potential PET-MAD, 64 runs (170 atoms): 3,307 to 7,091 s each on 4 vCPUs (AMD EPYC, Intel Xeon).", "r²SCAN relaxation, 127 runs (170 atoms): 112 to 1,051 s each on 16 vCPUs (AMD EPYC, Intel Xeon).", "HSE06 single point, 4 runs (170 atoms): 429 to 949 s each on 16 vCPUs (AMD EPYC, Intel Xeon)."]}